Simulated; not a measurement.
{"formula": "Ca2In9Ga", "space_group": "P4/mmm", "property": "surface energy and work function", "of": {"face": "(1 0 1)", "terminations": ["half a plane of In, with InGa at 0.72 Å beneath it as cut", "half a plane of In, with CaIn at 0.79 Å beneath it as cut"]}, "method": {"name": "r²SCAN on a slab", "program": "dft"}, "notes": ["The cut leaves half of one plane on each side, and a face that ends in a whole plane can have very different values.", "The slab's two sides differ, so its energy and stress are their means, and any pair of numbers is in the order of the terminations.", "The slab is bare and stoichiometric. A learned potential (PET-OMat) chose its cut and starting positions, from which r²SCAN relaxed it, with its middle held."], "caution": "Some of these results are doubtful; see the notes after them.", "values": {"mean_surface_energy_J_per_m2": null, "work_function_eV": null}, "structure": {"cell": {"a": 4.655, "c": 14.036}, "sites": [["Ca", "2g", 0, 0, 0.3294], ["In", "1c", 0.5, 0.5, 0], ["In", "2e", 0, 0.5, 0.5], ["In", "2h", 0.5, 0.5, 0.3379], ["In", "4i", 0, 0.5, 0.1579], ["Ga", "1a", 0, 0, 0]], "relaxed_in": "r²SCAN", "starting_structure": "a calculated one from the Alexandria database", "slab": {"atoms": 36, "thickness_A": 13.3, "surface_cell": {"a": 4.66, "b": 14.79, "gamma": 90.0}}}, "ground_state": {"method": "r²SCAN", "program": "dft", "energy_above_hull_meV_per_atom": 68, "magnetic_order": "none"}, "notes_on_the_results": {"notes": ["More than 3.5 Å below the face, neighbouring atoms move 0.7 Å against each other as the slab relaxes, so it may no longer be a piece of this crystal. So its figures are unreliable, and none is given as a value.", "The cut breaks 20.3 In–In (3.21 to 3.43 Å), 11.6 Ca–In (3.29 to 3.35 Å) and 8.7 In–Ga (3.21 to 3.29 Å) bonds per nm², for the two new faces together."], "on_the_method": {"known_error": "None applies, since it gives no value."}}, "run_times": {"this_property": ["The learned potential PET-OMat, first guess at the structure, which DFT may not use (12 atoms): 9 s on 4 vCPUs (AMD EPYC).", "The learned potential PET-OMat, screening and relaxations of candidate slabs, 4 runs (at most 112 atoms): from 32 s (1 face) to 3.6 min (13 faces) on 16 vCPUs, summing to 6.0 min.", "r²SCAN relaxation in a fixed cell, 8 runs (cell with vacuum): from 14 s (12 atoms, 64 k-points, 3 steps) to 10 min (72 atoms, 12 k-points, 19 steps) on 16 vCPUs, summing to 18 min.", "r²SCAN single point, 2 runs (12 atoms, 144 k-points, cell with vacuum): 86 to 96 s each on 4 vCPUs (Intel Xeon).", "r²SCAN single point, 11 runs: from 13 s (12 atoms, 672 k-points) to 4.2 min (72 atoms, 24 k-points, cell with vacuum) on 16 vCPUs, summing to 16 min.", "Together these used 11 vCPU-hours.", "These runs were for 8 cuts of its faces together."]}}